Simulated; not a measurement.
{"formula": "Rb2KIF6", "space_group": "P-1", "property": "relaxed structure and formation energy", "method": {"name": "r²SCAN", "program": "dft", "known_error": "On oxides and halides in our tests, it missed measured formation enthalpies by 0.07 eV per atom and volumes by 1% on average. Its competing phases and elements may have used any of our builds. Put on one zero, their energies agreed within 0.13 meV per atom in nine of ten, but about one magnetic run in fifty ended in another state."}, "notes": ["The values with spin–orbit coupling rest on a further run, with no atom moved. All the others leave it out.", "The hull is built from a list of measured and predicted phases of these elements, in the same method. Most of those were relaxed by a learned potential and then loosely by DFT, which in a few left the potential's cell as it was.", "A label such as F1 counts that element's sites, in the structure's order.", "The formation energy is relative to bcc Rb, bcc K, solid I₂ and F₂ molecules.", "Our list of phases has no other structure of this formula, so none was compared.", "The gap of a halide in r²SCAN is typically 25 to 35% too narrow, by our tests."], "values": {"formation_energy_eV_per_atom": -2.345, "energy_above_hull_meV_per_atom": 70, "cohesive_energy_eV_per_atom": 3.23, "band_gap_eV": 3.73, "gap_is_direct": false, "least_direct_gap_eV": 3.8, "density_g_per_cm3": 3.7, "volume_Å3_per_atom": 20.26, "magnetic_order": "none", "formation_energy_with_spin_orbit_eV_per_atom": -2.344, "band_gap_with_spin_orbit_eV": 3.63, "least_direct_gap_with_spin_orbit_eV": 3.68, "dimensions_of_bonding": 3, "is_polar": false, "nearest_neighbours_Å": {"I–F": 2.02, "K–F": 2.63, "Rb–F": 2.78}, "neighbours": {"Rb": "7 F at 2.78 to 3.23 Å [1 more F at 3.72 Å]", "K": "6 F (2 at 2.63, 2 at 2.68 and 2 at 2.71 Å) [KF₆ octahedron, angles 71 to 109°; 2 more F at 3.33 Å]", "I": "4 F (2 at 2.02 and 2 at 2.03 Å) [IF₄ square]", "F1": "1 I at 2.03 Å, 1 K at 2.68 Å and 2 Rb at 2.88 and 3.23 Å", "F2": "1 K at 2.63 Å and 4 Rb at 2.78 to 2.98 Å", "F3": "1 I at 2.02 Å, 1 K at 2.71 Å and 1 Rb at 2.80 Å"}, "shortest_distances_of_other_pairs_Å": {"Rb–Rb": 3.68}, "lowest_mixture_of_other_formulas": [{"formula": "Rb3IF8", "space_group": "P6_3mc", "share_of_atoms": 0.75, "formation_energy_eV_per_atom": -2.378, "structure_is_by_analogy": true}, {"formula": "KF", "space_group": "Fm-3m", "share_of_atoms": 0.2, "formation_energy_eV_per_atom": -2.929, "structure_is_from": "the Materials Project"}, {"formula": "RbI3", "space_group": "Pnma", "share_of_atoms": 0.05, "formation_energy_eV_per_atom": -0.909, "structure_is_from": "the Materials Project"}], "energy_above_that_mixture_meV_per_atom": 70}, "structure": {"cell": {"a": 5.35, "b": 5.669, "c": 7.261, "alpha": 107.46, "beta": 102.73, "gamma": 94.21}, "sites": [["Rb", "2i", 0.2443, 0.7419, 0.4938], ["K", "1a", 0, 0, 0], ["I", "1e", 0.5, 0.5, 0], ["F", "2i", 0.1502, 0.5546, 0.8554], ["F", "2i", 0.2167, 0.189, 0.385], ["F", "2i", 0.4038, 0.1272, 0.8617]], "relaxed_in": "r²SCAN", "before_relaxation": {"source": "a calculated one from the Alexandria database", "space_group": "P-1", "cell": {"a": 5.32, "b": 6.456, "c": 7.594, "alpha": 112.12, "beta": 106.67, "gamma": 90.01}, "sites": [["Rb", "2i", 0.2438, 0.7797, 0.512], ["K", "1a", 0, 0, 0], ["I", "1e", 0.5, 0.5, 0], ["F", "2i", 0.1405, 0.5599, 0.8481], ["F", "2i", 0.2176, 0.1364, 0.3851], ["F", "2i", 0.3748, 0.1648, 0.8998]]}}, "notes_on_the_results": {"notes": ["DFT reaches this structure both by itself and after a learned potential has taken the relaxation's first steps. No distortion of lower symmetry was looked for, except any that an order of spins or orbitals brings, so the crystal may be unstable against one.", "No moments survive from a start with parallel spins.", "The band gap is indirect, from the zone-boundary point k = (0, 0, 0.5) to the zone-boundary point k = (0.5, 0, 0). The least direct gap lies at the zone-boundary point k = (0.5, 0, 0). Here k is in the reciprocal axes of the conventional cell."]}, "run_times": {"relaxation_and_ground_state": ["The learned potential PET-MAD, first guess at the structure, which DFT may not use (10 atoms): 13 s on 4 vCPUs (AMD EPYC).", "r²SCAN single point, 3 runs (10 atoms): from 6 s (36 k-points) to 13 s (45 k-points, spin-polarised) on 4 vCPUs (AMD EPYC), summing to 26 s.", "r²SCAN single point (10 atoms, 225 k-points): 6 s on 16 vCPUs (AMD EPYC).", "r²SCAN relaxation, 2 runs (10 atoms): 5 s (48 k-points, 6 steps) and 7 s (36 k-points, 8 steps) on 16 vCPUs.", "r²SCAN relaxation (10 atoms, 36 k-points, 2 steps): 5 s on 4 vCPUs (AMD EPYC).", "r²SCAN single point with band energies (10 atoms, 48 k-points, bands at 190 k-points): 8 s on 16 vCPUs (Intel Xeon).", "r²SCAN single point with band energies, 2 runs (10 atoms, 48 k-points): 9 s (bands at 30 k-points) and 10 s (bands at 45 k-points) on 4 vCPUs (AMD EPYC).", "r²SCAN+SOC single point with band energies (10 atoms, 36 k-points, bands at 14 k-points): 7 s on 16 vCPUs (AMD EPYC).", "Together these used 13 vCPU-minutes."]}}